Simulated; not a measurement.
{"formula": "Hf4GaGeC2", "space_group": "P-6m2", "property": "relaxed structure and formation energy", "method": {"name": "r²SCAN", "program": "dft", "known_error": "On alloys and other crystals with few anions or none in our tests, it missed measured formation enthalpies by 0.05 eV per atom and volumes by 1.5% on average. Its competing phases and elements may have used any of our builds. Put on one zero, their energies agreed within 0.13 meV per atom in nine of ten, but about one magnetic run in fifty ended in another state."}, "notes": ["A learned potential took the relaxation's first steps, and DFT finished it. No distortion of lower symmetry was looked for, except any that an order of spins or orbitals brings, so the crystal may be unstable against one.", "The values with spin–orbit coupling rest on a further run, with no atom moved. All the others leave it out.", "The hull is built from a list of measured and predicted phases of these elements, in the same method. Most of those were relaxed by a learned potential and then loosely by DFT, which in a few left the potential's cell as it was.", "In our tests the cohesive energies of 22 transition metals missed by 0.4 eV per atom on average, and a compound carries its elements' errors in proportion.", "The states at the Fermi level are averaged over about 0.1 eV.", "A label such as Hf1 counts that element's sites, in the structure's order.", "Our list of phases has no other structure of this formula, so none was compared."], "values": {"formation_energy_eV_per_atom": -0.868, "energy_above_hull_meV_per_atom": 33, "cohesive_energy_eV_per_atom": 6.79, "band_gap_eV": 0.0, "states_at_fermi_level_per_eV_per_atom": 0.31, "unenhanced_sommerfeld_coefficient_mJ_per_K2_per_mol_of_atoms": 0.72, "density_g_per_cm3": 11.41, "volume_Å3_per_atom": 16.01, "magnetic_order": "none", "formation_energy_with_spin_orbit_eV_per_atom": -0.869, "band_gap_with_spin_orbit_eV": 0.0, "states_at_fermi_level_with_spin_orbit_per_eV_per_atom": 0.31, "dimensions_of_bonding": 3, "is_polar": false, "nearest_neighbours_Å": {"Hf–C": 2.27, "Hf–Ge": 2.86, "Hf–Ga": 2.92}, "neighbours": {"Hf1": "3 C at 2.27 Å, 3 Ge at 2.86 Å and 9 Hf (3 at 3.13 and 6 at 3.29 Å)", "Hf2": "3 C at 2.27 Å, 3 Ga at 2.92 Å and 9 Hf (3 at 3.13 and 6 at 3.29 Å)", "Ga": "6 Hf at 2.92 Å and 6 Ga at 3.29 Å [anticuboctahedron]", "Ge": "6 Hf at 2.86 Å [distorted trigonal prism]", "C": "6 Hf at 2.27 Å [CHf₆ octahedron]"}, "shortest_distances_of_other_pairs_Å": {"Ge–Ge": 3.29}, "lowest_mixture_of_other_formulas": [{"formula": "Hf3GaC2", "space_group": "P6_3/mmc", "share_of_atoms": 0.375, "formation_energy_eV_per_atom": -0.954, "structure_is_from": "Alexandria"}, {"formula": "Hf3GeC2", "space_group": "P6_3/mmc", "share_of_atoms": 0.375, "formation_energy_eV_per_atom": -0.984, "structure_is_by_analogy": true}, {"formula": "Hf2GaGe", "space_group": "P2_1/m", "share_of_atoms": 0.25, "formation_energy_eV_per_atom": -0.695, "structure_is_from": "Alexandria"}], "energy_above_that_mixture_meV_per_atom": 33}, "structure": {"cell": {"a": 3.288, "c": 13.683}, "sites": [["Hf", "2g", 0, 0, 0.344], ["Hf", "2h", "1/3", "2/3", 0.162], ["Ga", "1a", 0, 0, 0], ["Ge", "1d", "1/3", "2/3", 0.5], ["C", "2i", "2/3", "1/3", 0.2531]], "relaxed_in": "r²SCAN", "before_relaxation": {"source": "a calculated one from the Open Quantum Materials Database", "space_group": "P-6m2", "cell": {"a": 3.292, "c": 13.805}, "sites": [["Hf", "2g", 0, 0, 0.3431], ["Hf", "2h", "1/3", "2/3", 0.1625], ["Ga", "1a", 0, 0, 0], ["Ge", "1d", "1/3", "2/3", 0.5], ["C", "2i", "2/3", "1/3", 0.2526]]}}, "notes_on_the_results": {"notes": ["Through its 3 C, each Hf shares edges with 3 Hf, and corners with 9 Hf (Hf–C–Hf 93 to 180°). That count leaves out Ga and Ge.", "The formation energy is relative to hcp Hf, α-Ga, diamond Ge and graphite.", "No lower state came from starting with parallel spins."]}, "run_times": {"relaxation_and_ground_state": ["The learned potential PET-MAD, first guess at the structure, which DFT may not use (8 atoms): 9 s on 4 vCPUs (Intel Xeon).", "r²SCAN single point, 5 runs (8 atoms): from 12 s (363 k-points, light settings) to 30 s (900 k-points) on 4 vCPUs (AMD EPYC), summing to 95 s.", "r²SCAN relaxation (8 atoms, 363 k-points, 5 steps): 25 s on 4 vCPUs (AMD EPYC).", "r²SCAN relaxation (8 atoms, 900 k-points, 4 steps): 14 s on 16 vCPUs (AMD EPYC).", "r²SCAN single point with band energies (8 atoms, 432 k-points, bands at 150 k-points): 35 s on 4 vCPUs (AMD EPYC).", "r²SCAN single point with density of states (8 atoms, 243 k-points, 1,944-point k-mesh for the density of states): 35 s on 4 vCPUs (AMD EPYC).", "r²SCAN+SOC single point with density of states (8 atoms, 243 k-points, 1,944-point k-mesh for the density of states): 34 s on 16 vCPUs (AMD EPYC).", "Together these used 26 vCPU-minutes."]}}